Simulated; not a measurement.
{"step": "SiBr2CH3* → CH3* + SiBr2*", "face": "tetragonal WSi₂(112)", "about": "Part of a network of reactions for the thermal atomic layer deposition of WSi2 on itself. The slab was cut from the crystal at rev-vdW-DF2's lattice (a = 3.226, c = 7.858 Å), and is 8.4 Å thick, with its lowest 57% of atoms held and Si outermost. In rev-vdW-DF2 it had the lowest surface energy of 19 endings of 9 low-index faces that aren't polar, each in its smallest cell, at chemical potentials midway between those of the film's equilibria with its two neighbouring solids. In rev-vdW-DF2's tests of this slab with Cl, CO and an adatom, a finer k-mesh than the energies' moved an energy of adsorption by up to 0.005 eV (0.3%), a wider cell (where the site was the same) by 0.04 eV (2.4%), and more held layers by 0.09 eV (5.5%), where the percentages are of those energies' mean size. Its outer atoms shift off their symmetric places, in patterns that lie within 0.02 eV a cell of one another. The film is taken to be this form of the crystal, though it may grow in another, or be amorphous.", "method": "Plane-wave PAW DFT in our DFT code. rev-vdW-DF2 made the structures and vibrations, from starts that learned potentials proposed, and r²SCAN+rVV10, optB88-vdW and RPBE are single points on those structures. optB88-vdW is close kin to rev-vdW-DF2, so their agreement shows little, and RPBE has no dispersion, so it binds large fragments too weakly. A star marks what is adsorbed. Each fragment is alone in its cell on a clean face, where a film that grows is crowded and rough. Energies are electronic, with no zero-point energy unless they say so. The slab is W24Si60, with its lowest 48 atoms held, in a cell of 1.24 nm² by 25 Å, with a dipole correction. Its k-mesh is 2×2 shifted for structures and 3×3 for energies, which are extrapolated from a Gaussian smearing of 0.2 eV. Each energy had a search for lower electronic states. rev-vdW-DF2's also tested for a magnet, and the other methods have spin only where it found one. Wavenumbers are with the slab held still, so by the reduced mass the stretch of a bond to one of its atoms is too low, by up to about half where that atom is much the lighter. Reactants and products are each at their lowest found, and apart, from runs that aren't among those timed here. Atoms count as bonded within 1.22 times the sum of their covalent radii plus 0.1 Å, and hollows of different stacking aren't told apart.", "search": "The learned potential PET-MAD began 18 scans and 40 guesses with the bonds half made, and refined the lowest, which it also tried at 24 other places. Another learned potential climbed from 32 copies of the lowest tops. DFT tried 2 of the lowest paths, and a lower one may exist. Moves between sites and conformers are taken to be faster than the step. One calculator jumped between all these structures, which is the likely cause of any warning on its trajectory's energy.", "known_errors": ["Against 15 barriers of small molecules on Ru, Rh, Ir and NiAl, derived from measurements (three are those of functionals that match molecular beams, one of them RPBE), the mean absolute error was 0.41 eV (46% of the mean size) in rev-vdW-DF2, 0.50 (55%) in r²SCAN+rVV10, 0.35 (39%) in optB88-vdW and 0.16 (18%) in RPBE. On average rev-vdW-DF2 put the 7 from the gas 0.56 eV (77%) too low, the 5 splittings on the surface 0.29 eV (31%) too low and the 3 recombinations 0.28 eV (22%) too high. In rev-vdW-DF2, 29 differences between them of over 0.2 eV (0.87 on average) were 58% off, and 86% had the right sign. So rev-vdW-DF2 missed our pass mark (0.2 eV and 25%, with differences under 50% off and 85% right in sign). RPBE met it. Trends between faces are barely tested. No measured case had a halogen, a precursor or a large ligand, or was on Mo or a silicide.", "A random 162 steps were searched again on PET-MAD alone, about three times as hard and from another seed. In rev-vdW-DF2 its top was over 0.1 eV lower (about 14% of a typical barrier) in 24, and that much higher in 11. Only 10 of the lower ones were converged saddles that lead to the products, and those were at most 0.5 eV lower.", "As a test of the program alone, VASP made r²SCAN+rVV10 single points on the same structures for 1099 steps of smaller fragments without spin. Its barriers differed from our DFT code's by a mean 0.004 eV (0.6% of their mean size), and by at most 0.03."], "outcome": "On the lowest proposed path DFT couldn't converge this step's saddle, so the barrier is only an estimate, which may be too high or too low. The top is no stationary point: DFT relaxed it with its reacting coordinates held where PET-MAD's path was highest, and with springs on any other bond within the adsorbate that was about to part. ", "reaction_energy_eV": {"rev-vdW-DF2": -0.27, "r²SCAN+rVV10": -0.34, "optB88-vdW": -0.19, "RPBE": -0.09, "range": "0.25 eV, 112% of their mean size (0.15 eV without RPBE)", "signs": "agree"}, "in_rev-vdW-DF2": {"apart": {"SiBr2CH3*": "Si to 1 Si", "SiBr2*": "Si to 1 Si and 1 W", "CH3*": "C to 1 Si"}, "at_the_top": {"bonds_to_the_slab_Å": {"C1–Si(s)": [2.14], "Si5–W(s)": [2.5], "Si5–Si(s)": [2.62, 2.84]}, "own_bonds_Å": {"C1–H2": 1.1, "C1–H3": 1.11, "C1–H4": 1.1, "C1–Si5": 2.16, "Si5–Br6": 2.29, "Si5–Br7": 2.3}, "bader_charge_e": -0.45, "bader_charges_e": {"C1": -0.79, "H2": 0.06, "H3": 0.08, "H4": 0.06, "Si5": 1.41, "Br6": -0.64, "Br7": -0.63}, "work_function_eV": {"clean": 4.63, "with_it": 4.6}, "d_band_centre_of_the_bonded_atoms_when_clean_eV": -0.31, "largest_move_of_a_slab_atom_Å": 0.2, "wavenumbers_cm-1": "173i 31 43 57 80 88 142 172 239 264 365 376 420 624 715 1225 1352 1372 2892 2935 3020"}}, "run_times": ["a search for a fragment's poses with the learned potential PET-MAD (91 atoms): 369 s on 16 vCPUs (AMD EPYC).", "a search for a step's saddles with the learned potential PET-MAD (91 atoms): 1,366 s on 16 vCPUs (AMD EPYC).", "rev-vdW-DF2 search for a saddle and its ends in our DFT code, with the learned potential PET-MAD choosing the steps, 2 runs (91 atoms): 392 to 2,183 s each on 16 vCPUs (AMD EPYC, Intel Xeon).", "rev-vdW-DF2 relaxation of a slab in our DFT code (84 atoms): 26 s on 16 vCPUs (AMD EPYC).", "rev-vdW-DF2 single point on a slab in our DFT code, with a search for lower electronic states, 3 runs (84 to 91 atoms): 16 to 261 s each on 16 vCPUs (AMD EPYC).", "r²SCAN+rVV10 single point on a slab in our DFT code, with a search for lower electronic states, 2 runs (84 to 91 atoms): 82 to 126 s each on 16 vCPUs (AMD EPYC).", "optB88-vdW single point on a slab in our DFT code, with a search for lower electronic states, 2 runs (84 to 91 atoms): 29 to 68 s each on 16 vCPUs (AMD EPYC, Intel Xeon).", "RPBE single point on a slab in our DFT code, with a search for lower electronic states, 2 runs (84 to 91 atoms): 19 to 31 s each on 16 vCPUs (AMD EPYC).", "searches for saddles and their ends with a learned potential, and not DFT (91 atoms): 6 s on one shared H100.", "rev-vdW-DF2 force constants of an adsorbate by finite differences in our DFT code, 2 runs (91 atoms): 414 to 710 s each on 16 vCPUs (Intel Xeon)."]}